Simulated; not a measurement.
{"material": "amorphous Co₆₂P₂₄B₁₄", "nominal_atomic_percent": {"B": 14.0, "Co": 62.0, "P": 24.0}, "how_its_cells_were_made": "The learned potential PET-OMat-S 1.0 cooled 4 melts of about 100 atoms (starting temperature 2300 to 2500 K) at 63 to 69 K/ps, with its pressure corrected to DFT's, to 45% of their starting temperature, and then to 300 K in a few ps. VASP, in r²SCAN at one k-point, with collinear spin from a ferromagnetic start, then relaxed each glass's atoms and volume at 0 K. So fast a quench leaves more disorder than a real glass has, and the composition may really crystallise or unmix.", "cell": "Number 3 of 4. One cell's values scatter about the glass's.", "atoms_in_the_cell": {"B": 14, "Co": 62, "P": 24}, "structure": {"method": "A learned potential's quench, relaxed in r²SCAN by VASP.", "cubic_cell_side_angstrom": 10.1, "positions_angstrom": {"B": [[5.66, 4.17, 4.05], [0.31, 6.95, 1.13], [3.45, 5.03, 6.41], [8.57, 5.07, 2.93], [6.21, 1.46, 5.88], [3.78, 6.97, 2.87], [5.5, 2.37, 9.86], [4.68, 5.62, 3.57], [0.45, 9.05, 9.3], [0.39, 0.39, 8.27], [9.8, 8.04, 3.82], [9.33, 9.66, 1.76], [5.92, 3.61, 1.03], [9.78, 7.56, 8.62]], "Co": [[5.24, 1.68, 1.63], [3.24, 3.01, 6.63], [8.35, 9.44, 3.49], [7.3, 3.48, 3.13], [0.42, 6.18, 7.4], [6.81, 7.24, 0.52], [4.29, 0.92, 5.96], [0.73, 9.75, 3.38], [7.53, 2.32, 0.93], [5.47, 2.14, 4.11], [5.55, 4.38, 9.26], [0.59, 2.3, 9.12], [4.58, 6.33, 7.64], [9.24, 3.98, 6.53], [6.23, 9.84, 4.7], [8.76, 9.25, 7.96], [6.95, 7.4, 7.92], [6.16, 9.82, 7.26], [9.77, 6.29, 4.91], [1.45, 7.14, 9.45], [2.07, 0.26, 9.41], [6.73, 3.46, 5.73], [1.2, 8.66, 7.45], [3.56, 2.3, 8.86], [9.3, 0.49, 9.99], [1.17, 8.89, 1.15], [6.7, 5.9, 3.25], [0.43, 1.29, 1.57], [5.13, 7.69, 4.17], [1.21, 7.13, 2.93], [7.52, 7.43, 5.03], [2.19, 1.46, 4.56], [7.63, 4.85, 1.14], [9.69, 3.87, 4.13], [5.17, 0.29, 9.67], [3.7, 3.63, 0.74], [2.92, 8.64, 3.6], [1.54, 4.68, 5.92], [4.94, 9.24, 2.16], [3.64, 4.0, 4.52], [1.92, 0.91, 7.01], [8.44, 3.69, 9.09], [3.08, 6.4, 4.8], [9.01, 8.27, 0.28], [2.44, 4.76, 8.43], [3.23, 7.23, 1.07], [5.62, 2.21, 7.71], [2.93, 5.22, 2.45], [7.21, 9.8, 1.26], [8.82, 7.01, 2.44], [9.68, 8.83, 5.57], [5.17, 5.47, 1.45], [1.68, 3.07, 2.6], [3.55, 8.3, 8.85], [8.19, 1.73, 4.65], [7.34, 1.22, 9.02], [5.49, 5.63, 5.46], [0.26, 4.99, 1.83], [3.52, 8.49, 6.29], [9.5, 5.85, 9.74], [2.8, 0.72, 2.14], [9.49, 1.37, 6.9]], "P": [[2.11, 5.37, 0.48], [1.32, 5.13, 3.86], [1.0, 2.6, 6.05], [0.29, 4.31, 8.37], [1.71, 9.48, 5.4], [4.17, 0.35, 3.88], [8.84, 7.31, 6.81], [7.41, 5.64, 9.1], [2.16, 2.14, 0.46], [0.11, 1.76, 3.69], [7.9, 5.09, 4.95], [7.1, 1.25, 2.83], [3.84, 0.18, 7.92], [4.87, 6.67, 9.77], [9.55, 3.19, 0.85], [7.81, 2.57, 7.38], [5.63, 7.84, 6.29], [3.42, 9.31, 0.67], [8.03, 10.09, 5.94], [5.11, 4.22, 7.12], [2.5, 6.82, 7.33], [3.78, 2.75, 2.78], [6.98, 9.1, 9.3], [6.82, 8.06, 2.72]]}}, "density": {"method": "The volume that VASP's r²SCAN gave after the learned potential's quench.", "known_error": "Against 31 measured amorphous metals it was 3% high on average, and its root-mean-square error in a change was 9%.", "g_per_cm3": 7.33}}